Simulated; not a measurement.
{"formula": "VWPt14", "space_group": "P4/mmm", "property": "Bader charges", "method": {"name": "r²SCAN, with Bader's analysis of the density", "program": "our DFT code", "known_error": "In our tests on over 100 crystals, our DFT code's and VASP's mean charges of an element differed by 0.01 e in the median, and by about 0.3 e at most, in perchlorates, where our DFT code's match a calculation with all the electrons."}, "notes": ["Sites are numbered by element in the order of the structure's list, and are given only where an element's atoms differ by 0.05 e or more.", "A Bader charge is not an oxidation state: in a salt it's usually smaller, and in an alloy it also counts how the atoms share the space.", "Our own script averages the atoms' charges, and gives any maximum of the density on a bond between two like atoms of a non-metal or metalloid to those atoms.", "Electrons between the atoms, as in an electride, count as an atom's unless the density has a maximum there.", "The values leave out spin–orbit coupling.", "The remaining notes are on the crystal's structure and ground state.", "r²SCAN can give a metal moments that are too large, or that the real one lacks, and can choose the wrong order."], "values": {"mean_charges_e": {"V": 1.44, "W": 1.48, "Pt": -0.21}, "charges_of_unlike_sites_e": {"Pt1": -0.13, "Pt2": -0.08, "Pt3": -0.05, "Pt4": -0.36, "Pt5": -0.24}, "mean_basin_volumes_Å3": {"V": 8.9, "W": 12.1, "Pt": 15.8}}, "structure": {"cell": {"a": 5.535, "c": 7.91}, "sites": [["V", "1a", 0, 0, 0], ["W", "1c", 0.5, 0.5, 0], ["Pt", "1b", 0, 0, 0.5], ["Pt", "1d", 0.5, 0.5, 0.5], ["Pt", "2e", 0, 0.5, 0.5], ["Pt", "2f", 0, 0.5, 0], ["Pt", "8r", 0.2501, 0.2501, 0.2401]], "relaxed_in": "r²SCAN", "starting_structure": "a calculated one from the Alexandria database"}, "ground_state": {"method": "r²SCAN", "program": "our DFT code", "energy_above_hull_meV_per_atom": 24, "magnetic_order": "antiferromagnetic"}, "run_times": {"this_property": ["Our DFT code, r²SCAN single point with Bader charges (32 atoms, 432 k-points, spin-polarised): 5.8 min on 16 vCPUs (Intel Xeon)."]}}